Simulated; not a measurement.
{"fragment": "CH3CHCHC", "formula": "C4H5", "face": "IrAl(110)", "about": "Part of a network of reactions for the thermal atomic layer deposition of IrAl on itself. The slab was cut from the crystal at rev-vdW-DF2's lattice (a = 3.006 Å), and is 6.5 Å thick, with its lowest 50% of atoms held and Al and Ir outermost. In rev-vdW-DF2 it had the lowest surface energy, by only 1 to 3%, of 8 endings of 5 low-index faces that aren't polar, each in its smallest cell, at chemical potentials midway between those of the film's equilibria with its two neighbouring solids. In rev-vdW-DF2's tests of this slab with Cl, CO and an adatom, a finer k-mesh than the energies' moved an energy of adsorption by up to 0.04 eV (2.2%), a wider cell (where the site was the same) by 0.02 eV (1.0%), and more held layers by 0.08 eV (4.1%), where the percentages are of those energies' mean size.", "method": "Plane-wave PAW DFT. rev-vdW-DF2 made the structures and vibrations, from starts that learned potentials proposed, and r²SCAN+rVV10, optB88-vdW and RPBE are single points on those structures. optB88-vdW is close kin to rev-vdW-DF2, so their agreement shows little, and RPBE has no dispersion, so it binds large fragments too weakly. A star marks what is adsorbed. Each fragment is alone in its cell on a clean face, where a film that grows is crowded and rough. Energies are electronic, with no zero-point energy unless they say so. The slab is Al32Ir32, with its lowest 32 atoms held, in a cell of 1.02 nm² by 25 Å, with a dipole correction. Its k-mesh is 2×2 shifted for structures and 3×3 for energies, which are extrapolated from a Gaussian smearing of 0.2 eV. Each energy had a search for lower electronic states. rev-vdW-DF2's also tested for a magnet, and the other methods have spin only where it found one. Free molecules and solids were relaxed in rev-vdW-DF2 too, in cells and meshes of their own, and each method has one cutoff for them and the slab. Atoms count as bonded within 1.22 times the sum of their covalent radii plus 0.1 Å, and hollows of different stacking aren't told apart. Wavenumbers are with the slab held still, so by the reduced mass the stretch of a bond to one of its atoms is too low, by up to about half where that atom is much the lighter.", "search": "The learned potential PET-MAD relaxed 112 starts, which were made by docking it at random sites. It then tried 64 changes to the lowest. Another learned potential relaxed 144 more starts. DFT relaxed 5 of the proposed structures.", "known_errors": ["Against 9 binding energies of H, O and small molecules on Ru, Rh and Ir, derived from measurements, the mean absolute error was 0.33 eV (29% of the mean size) in rev-vdW-DF2, 0.49 (43%) in r²SCAN+rVV10, 0.33 (29%) in optB88-vdW and 0.29 (25%) in RPBE. In rev-vdW-DF2, all of them were too strong. RPBE's error is mostly that of NH₃ and two alkanes, which it binds too weakly or not at all. In rev-vdW-DF2, 7 differences between them of over 0.2 eV (0.61 on average) were 25% off, and 100% had the right sign. So rev-vdW-DF2 missed our pass mark (0.2 eV and 25%, with differences under 50% off and 85% right in sign). Trends between faces are barely tested. No measured case had a halogen, a precursor or a large ligand, or was on Mo or a compound.", "A random 75 early fragments were searched again, about three times as hard and from another seed. In rev-vdW-DF2 that found a state over 0.1 eV lower (3% of a mean formation energy) in 6 of them, by at most 0.8 eV. The larger ones among them had had about 50 to 65 starts on PET-MAD, where later ones have 112."], "first_starts_that_became_something_else_on_PET-MAD": {"CH3CH(C)CH*": 1}, "formation_energy_eV": {"reaction": "4 CH4(g) → CH3CHCHC* + 5.5 H2(g)", "rev-vdW-DF2": 3.93, "r²SCAN+rVV10": 4.28, "optB88-vdW": 3.99, "RPBE": 5.32, "range": "1.39 eV, 32% of their mean size (0.35 eV without RPBE)", "signs": "agree"}, "in_rev-vdW-DF2": {"bonded": "C to 1 Al and 2 Ir; C to 1 Ir (×2)", "bonds_to_the_slab_Å": {"C1–Al(s)": [1.93], "C1–Ir(s)": [2.04, 2.25], "C2–Ir(s)": [2.2], "C4–Ir(s)": [2.32]}, "own_bonds_Å": {"C1–C2": 1.43, "C2–H3": 1.1, "C2–C4": 1.43, "C4–H5": 1.1, "C4–C6": 1.5, "C6–H7": 1.1, "C6–H8": 1.1, "C6–H9": 1.1}, "bader_charge_e": -0.95, "bader_charges_e": {"C1": -0.87, "C2": -0.07, "H3": 0.04, "C4": -0.11, "H5": -0.0, "C6": 0.02, "H7": 0.01, "H8": 0.02, "H9": 0.02}, "work_function_eV": {"clean": 5.22, "with_it": 4.57}, "d_band_centre_of_the_bonded_atoms_when_clean_eV": -1.69, "largest_move_of_a_slab_atom_Å": 0.33, "wavenumbers_cm-1": "77 138 225 228 274 338 399 483 499 664 861 899 955 1015 1091 1152 1188 1269 1358 1398 1423 1446 2918 2933 2972 2988 3012", "poses_and_their_eV_above_it_on_the_structures_mesh": [["C to 1 Al and 2 Ir; C to 1 Ir (×2)", 0.0], ["C to 2 Ir", 0.06], ["C to 1 Al and 2 Ir; C to 1 Al; C to 1 Ir", 0.37]], "structure_Å": "C1 0.00 0.00 1.11; C2 -0.27 -1.10 1.98; H3 -1.24 -1.15 2.51; C4 0.63 -2.19 2.11; H5 1.70 -1.92 2.13; C6 0.29 -3.38 2.96; H7 0.90 -4.26 2.71; H8 0.51 -3.14 4.02; H9 -0.77 -3.66 2.87; Al(s) -1.38 0.81 0.03; Ir(s) -0.16 -1.91 -0.05; Ir(s) 1.55 0.48 -0.13"}, "run_times": ["a search for a fragment's poses with the learned potential PET-MAD (73 atoms): 271 s on 16 vCPUs (AMD EPYC).", "relaxations with a learned potential, and not DFT (73 atoms): 16 s on one shared H100.", "rev-vdW-DF2 relaxation of a slab, 6 runs (64 to 73 atoms): 18 to 151 s each on 16 vCPUs (AMD EPYC).", "rev-vdW-DF2 single point on a slab, with a search for lower electronic states, 3 runs (64 to 73 atoms): 13 to 185 s each on 16 vCPUs (AMD EPYC).", "r²SCAN+rVV10 single point on a slab, with a search for lower electronic states, 2 runs (64 to 73 atoms): 79 to 781 s each on 16 vCPUs (AMD EPYC, Intel Xeon).", "optB88-vdW single point on a slab, with a search for lower electronic states, 2 runs (64 to 73 atoms): 30 to 46 s each on 16 vCPUs (AMD EPYC).", "RPBE single point on a slab, with a search for lower electronic states, 2 runs (64 to 73 atoms): 19 to 29 s each on 16 vCPUs (AMD EPYC).", "rev-vdW-DF2 force constants of an adsorbate by finite differences in the DFT code, 2 runs (73 atoms): 246 to 667 s each on 16 vCPUs (AMD EPYC, Intel Xeon)."]}